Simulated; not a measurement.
{"formula": "Ba3In8Ge3", "space_group": "Immm", "property": "relaxed structure and formation energy", "method": {"name": "r²SCAN", "program": "dft", "known_error": "On alloys and other crystals with few anions or none in our tests, it missed measured formation enthalpies by 0.05 eV per atom and volumes by 1.5% on average. Its competing phases and elements may have used any of our builds. Put on one zero, their energies agreed within 0.13 meV per atom in nine of ten, but about one magnetic run in fifty ended in another state."}, "notes": ["A learned potential took the relaxation's first steps, and DFT finished it. No distortion of lower symmetry was looked for, except any that an order of spins or orbitals brings, so the crystal may be unstable against one.", "The hull is built from a list of measured and predicted phases of these elements, in the same method. Most of those were relaxed by a learned potential and then loosely by DFT, which in a few left the potential's cell as it was.", "The states at the Fermi level are averaged over about 0.1 eV.", "A label such as Ba1 counts that element's sites, in the structure's order.", "The formation energy is relative to bcc Ba, tetragonal In and diamond Ge.", "Our list of phases has no other structure of this formula, so none was compared."], "structure": {"cell": {"a": 5.074, "b": 11.286, "c": 13.924}, "sites": [["Ba", "2a", 0, 0, 0], ["Ba", "4i", 0, 0, 0.3274], ["In", "8l", 0, 0.2753, 0.1364], ["In", "8l", 0, 0.3694, 0.3387], ["Ge", "2d", 0.5, 0, 0.5], ["Ge", "4h", 0, 0.2166, 0.5]], "relaxed_in": "r²SCAN", "before_relaxation": {"source": "a calculated one from the Alexandria database", "space_group": "Immm", "cell": {"a": 5.149, "b": 11.3, "c": 14.029}, "sites": [["Ba", "2a", 0, 0, 0], ["Ba", "4i", 0, 0, 0.3236], ["In", "8l", 0, 0.2775, 0.1331], ["In", "8l", 0, 0.3677, 0.338], ["Ge", "2d", 0.5, 0, 0.5], ["Ge", "4h", 0, 0.2114, 0.5]]}}, "values": {"formation_energy_eV_per_atom": -0.374, "energy_above_hull_meV_per_atom": 128, "cohesive_energy_eV_per_atom": 3.01, "band_gap_eV": 0.0, "states_at_fermi_level_per_eV_per_atom": 0.42, "unenhanced_sommerfeld_coefficient_mJ_per_K2_per_mol_of_atoms": 0.98, "density_g_per_cm3": 6.45, "volume_Å3_per_atom": 28.48, "magnetic_order": "none", "dimensions_of_bonding": 3, "is_polar": false, "nearest_neighbours_Å": {"In–Ge": 2.83, "In–In": 2.95, "Ba–Ge": 3.43, "Ba–In": 3.62}, "neighbours": {"Ba1": "12 In (4 at 3.64 and 8 at 3.70 Å) and 4 Ge at 4.08 Å", "Ba2": "4 Ge (2 at 3.43 and 2 at 3.49 Å) and 12 In at 3.62 to 4.17 Å", "In1": "3 In (1 at 3.01 and 2 at 3.04 Å), 3 Ge at 3.17 Å and 4 Ba (2 at 3.62, 1 at 3.64 and 1 at 4.09 Å) [1 more In at 3.80 Å]", "In2": "1 Ge at 2.83 Å, 4 In (1 at 2.95, 1 at 3.01 and 2 at 3.04 Å) and 4 Ba (2 at 3.70 and 2 at 3.74 Å)", "Ge1": "4 In at 3.17 Å and 4 Ba at 3.49 Å", "Ge2": "6 In (2 at 2.83 and 4 at 3.17 Å), 4 Ba (2 at 3.43 and 2 at 4.08 Å) and 2 Ge at 3.52 Å"}, "lowest_mixture_of_other_formulas": [{"formula": "BaIn4", "space_group": "I4/mmm", "share_of_atoms": 0.714, "formation_energy_eV_per_atom": -0.513, "structure_is_from": "the Materials Project"}, {"formula": "BaGe2", "space_group": "Pnma", "share_of_atoms": 0.214, "formation_energy_eV_per_atom": -0.631, "structure_is_from": "the Materials Project"}, {"formula": "Ge", "share_of_atoms": 0.071}], "energy_above_that_mixture_meV_per_atom": 128}, "notes_on_the_results": {"notes": ["No moments survive from a start with parallel spins."]}, "run_times": {"relaxation_and_ground_state": ["The learned potential PET-MAD, first guess at the structure, which DFT may not use (14 atoms): 15 s on 4 vCPUs (Intel Xeon).", "r²SCAN single point, 2 runs (14 atoms): 11 s (96 k-points, light settings) and 29 s (24 k-points, spin-polarised) on 4 vCPUs (Intel Xeon).", "r²SCAN single point, 2 runs (14 atoms): 6 s (96 k-points, spin-polarised, light settings) and 18 s (288 k-points) on 16 vCPUs.", "r²SCAN relaxation (14 atoms, 135 k-points, 6 steps): 23 s on 16 vCPUs (Intel Xeon).", "r²SCAN single point with band energies (14 atoms, 135 k-points, bands at 114 k-points): 32 s on 16 vCPUs (Intel Xeon).", "Together these used 25 vCPU-minutes."]}}